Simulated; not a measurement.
{"formula": "MgSc5Se8", "space_group": "F-43m", "property": "plasma frequency and Fermi velocity", "method": {"name": "r²SCAN+rVV10", "program": "The DFT code and BoltzTraP2 26.3.1", "known_error": "In our tests on 28 metals, its plasma frequencies missed the measured ones by 13% in the median and were mostly too high, most of all in the magnets Fe and FeSn, at 1.7 and 2.6 times the measured."}, "notes": ["BoltzTraP2 interpolated the bands from 35 irreducible k-points. The sums over the Fermi surface are at 300 K, without spin–orbit coupling. The plasma frequency is Drude's, unscreened. All electrons are taken to have one mean free path λ, which isn't calculated. Correlations that make electrons heavier are left out."], "values": {"plasma_frequency_eV": 1.89, "rms_fermi_velocity_1e5_m_per_s": 2.93, "resistivity_times_mean_free_path_1e-16_ohm_m2": 41.0}, "structure": {"cell": {"a": 11.162}, "sites": [["Mg", "4a", 0, 0, 0], ["Sc", "4c", 0.25, 0.25, 0.25], ["Sc", "16e", 0.6275, 0.6275, 0.6275], ["Se", "16e", 0.3826, 0.3826, 0.3826], ["Se", "16e", 0.8683, 0.8683, 0.8683]], "relaxed_in": "r²SCAN+rVV10", "starting_structure": "a calculated one from the Alexandria database"}, "ground_state": {"method": "r²SCAN+rVV10", "program": "dft", "energy_above_hull_meV_per_atom": 78, "magnetic_order": "none"}, "notes_on_the_results": {"notes": ["On their own k-mesh, these sums have 0.40 states per eV and atom at the Fermi level.", "The remaining notes are on the crystal's structure and ground state.", "The ground state's Fermi level lies about 0.4 eV above a gap of about 1.9 eV, with 1 electron between them for every 14 atoms."]}, "run_times": {"this_property": ["r²SCAN+rVV10 single point with band energies (14 atoms, 5×5×5 k-mesh, bands at 16 k-points): 46 s on 4 vCPUs (Intel Xeon).", "r²SCAN+rVV10 single point with band energies, 2 runs (14 atoms, 5×5×5 k-mesh): 14 s (bands at 35 k-points) and 81 s (bands at 320 k-points) on 16 vCPUs (Intel Xeon).", "BoltzTraP2, band interpolation and Boltzmann transport, 2 runs (14 atoms, 4 bands): 4 s (35 irreducible k-points) and 5 s (16 irreducible k-points) on 4 vCPUs (AMD EPYC).", "Together these used 29 vCPU-minutes."]}}